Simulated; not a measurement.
{"formula": "Na2Cr2TiS6", "space_group": "C2/m", "property": "magnetic ground state among collinear orders", "method": {"name": "r²SCAN", "program": "dft", "known_error": "On insulators without a U in our tests, it told rightly whether a magnet has a net moment or is an antiferromagnet in 124 of 135, missed measured ordered moments by 0.4 μB on average, and gave an order to 9 of 22 that really have none. Its competing phases and elements may have used any of our builds. Put on one zero, their energies agreed within 0.13 meV per atom in nine of ten, but about one magnetic run in fifty ended in another state."}, "notes": ["The moments are spins alone, and a site's is that within a sphere whose radius is about 0.4 of its atom's shortest bond.", "A label such as S2 counts that element's sites, in the structure's order."], "caution": "Some of these results are doubtful; see the notes after them.", "structure": {"cell": {"a": 6.066, "b": 10.448, "c": 6.987, "beta": 106.52}, "sites": [["Na", "4g", 0, 0.1668, 0], ["Cr", "4h", 0, 0.3342, 0.5], ["Ti", "2c", 0, 0, 0.5], ["S", "4i", 0.2675, 0, 0.2967], ["S", "8j", 0.2343, 0.1683, 0.7006]], "relaxed_in": "r²SCAN", "starting_structure": "a calculated one from the Alexandria database"}, "values": {"magnetic_order": "antiferromagnetic", "kind_of_order_is_decided_in_this_method": true, "net_moment_μB_per_formula_unit": 0.0, "site_moments_μB": {"Cr": [2.72, -2.72], "S2": [0.04, -0.04]}, "list_of_orders": [{"order": "the ground state's order (spins opposed in none of the Cr–Cr pairs at 3.49 Å, all at 3.52 Å and all at 6.98 Å)", "energy_meV_per_magnetic_atom": -4.2}, {"order": "spins opposed in none of the Cr–Cr pairs at 3.49 Å, all at 3.52 Å and 1/5 at 6.98 Å", "energy_meV_per_magnetic_atom": -4.2}, {"order": "spins opposed in half of the Cr–Cr pairs at 3.49 Å, none at 3.52 Å and 2/5 at 6.98 Å", "energy_meV_per_magnetic_atom": -1.4}, {"order": "spins opposed in half of the Cr–Cr pairs at 3.49 Å, none at 3.52 Å and 4/5 at 6.98 Å", "energy_meV_per_magnetic_atom": -1.4}, {"order": "parallel spins", "energy_meV_per_magnetic_atom": 0}, {"order": "spins opposed in all of the Cr–Cr pairs at 3.49 Å, all at 3.52 Å and 3/5 at 6.98 Å", "energy_meV_per_magnetic_atom": 3.3}]}, "ground_state": {"method": "r²SCAN", "program": "dft", "energy_above_hull_meV_per_atom": 0}, "notes_on_the_results": {"notes": ["By their coarse meshes of k-points, the list's energies can be several meV off.", "Spins are opposed in all of the Cr–Cr pairs at 3.47 Å and in none at 3.51 Å.", "This is the lowest state found from 13 collinear starts. The list's distances and energies, per Cr, are from rougher runs with fewer k-points, on the structure relaxed from parallel spins. With the two compared states relaxed and with the full k-points, this state lies 6.5 meV per Cr below parallel spins. The list leaves out further states, from −0.2 up.", "Without a U, the gap in r²SCAN of a compound with moments on an open d shell can be several times too narrow."]}}